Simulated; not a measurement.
{"property": "capture of carriers at a defect's level", "host": "monoclinic HfO₂", "formula": "HfO2", "space_group": "P2_1/c", "defect": "an interstitial Ni", "symbol": "Ni_i", "level": "(+2/+1)", "series": ["Capture at the levels of Ni_i in monoclinic HfO₂", "Capture at the (+2/+1) level of Ni_i in monoclinic HfO₂, alone and with a neighbouring defect", "Capture at the (+2/+1) level of interstitials in monoclinic HfO₂", "Capture at the (+2/+1) level of interstitial Ni, in several hosts"], "method": "Every value is calculated by DFT, and not measured, in our plane-wave PAW DFT code. Each is under its method's name: the screened hybrid HSE06; DD-r²SCAN, which is r²SCAN with a share of 1/ε∞ = 0.22 of unscreened exact exchange; the middle-range hybrid HISS; or plain r²SCAN, whose gap is too narrow. The cell has 144 sites, on r²SCAN's lattice, with one mean-value k-point and smooth cutoffs centred on 510 eV (HSE06 and HISS) and 540 eV (DD-r²SCAN and r²SCAN). Each charge's start came from a search of many sites, shapes and spins in r²SCAN and HSE06. HSE06 relaxed those starts. To find two states that a downhill path joins, one charge's structure is then given the other charge and relaxed. Each method relaxed both states at those spins, and followed each along the line through the minima, with closed shells kept unpolarised. Lower electronic states were searched for at both minima's structures, and not at the other points. The points take a looser SCF tolerance than the default, which moved a test's energy by under 0.2 meV. Where the carrier leaves its orbital on the defect, the difference of the two curves is extended as a straight line. Levels have Kumagai and Oba's correction (Phys. Rev. B 89, 195205), and count from that method's own band edges. The ions beyond the cell are added, as a second vibration that a point charge displaces, to the relaxation energies, Huang–Rhys factors, light, barriers and cross-sections. Cross-sections follow Alkauskas, Yan and Van de Walle (Phys. Rev. B 90, 075202), on each method's anharmonic curves. All take HSE06's electron–phonon coupling with the bands within 26 meV of the edge, uncorrected for the cell's charge, and a point charge's Sommerfeld factor at HSE06's harmonic mean mass. That analysis is by our own code. There is no spin–orbit coupling, dispersion term, vibrational entropy or narrowing of the gap by vibrations.", "lab_check": {"result": "This kind missed most of the marks that were set before it was compared with measurements. Only its levels passed. The figures are HSE06's, mostly for Si, Ge and GaN, and no gate oxide or silicon nitride was checked.", "levels": "Passed in HSE06 and DD-r²SCAN, and missed in the other two. 55 of 57 were found, and missed by 0.13 eV on average (10% of the gap), and by up to 0.67. DD-r²SCAN's missed by 0.13, HISS's by 0.18 and r²SCAN's by 0.28. Differences within a host missed by 0.14 eV, which is 90% of their mean size, though those over 0.2 eV had the right sign in 93% of pairs. The only three in oxides (Ga₂O₃ and ZnO) were all about 0.4 eV too shallow (34 to 71% of their depth). HSE06's gaps of GaN and AlN are 8% too narrow, and the other hybrids' 5 to 16% too wide. Oxides' gaps may be further off.", "relaxation_energies": "Missed. 20 were too large by 0.17 eV on average (53% of the measured mean), as an offset and not a factor, and the other hybrids' were larger still. In GaN about 0.07 eV of that comes from how the measured ones are defined. Changes within a host were good to 28%, and those over 0.1 eV had the right sign in 96% of pairs. Ten phonon energies were 37% too low, largely as they leave out the ions beyond the cell.", "light": "Missed. All 16 energies were too low, by 0.45 eV on average (17%; DD-r²SCAN's missed by 12% and HISS's by 11%) and by up to 1.3 in ZnO, though changes over 0.2 eV within a host all had the right sign. Ten widths in GaN were within 11% on average, but their order was unreliable.", "cross_sections": "Missed badly. 30 of 44 got a value. The 16 that release under three times their relaxation energy were off by a median factor of 10, and by up to 10⁵. The other 14 were off by a median factor of about 6,000, and by up to 10¹⁰ or more, nearly all too low, as were all 7 at attractive centres.", "barriers": "Missed. The cross-sections' own had a value for only 11, which missed by 0.02 eV on average, or as much as their size. Of the 16 classical barriers on the curves, 8 were under 0.1 eV, and the rest were 0.12 to 2.3 eV. So a high barrier or a small cross-section here doesn't show that the real capture is slow."}, "known_error": "A random sample, of 69 levels of 25 defects, was repeated in HSE06 in a cell about twice as large, at one k-point. In gaps over 2 eV the levels moved by 0.3% of the gap on average, the relaxation energies by 1.5% of their mean and the barriers by 5% of theirs. In narrower gaps those were 1.3%, 7% and 27%, the last mostly in a few cases. Cross-sections typically moved under twofold, but at worst by over 10⁵ (in Ge). By the later, fuller set of those repeats, about one in nine distances between the minima, and one in seven Huang–Rhys factors, moved by 10% or more. Searching 26 crossings in all coordinates changed their barriers by about 20% of their mean, and lowered 5 by over 0.1 eV. In a small cell, VASP's HSE06 repeated 172 sums of the two relaxation energies to 0.3% of their mean in the wider gaps, and to 0.5% in the narrower. In one more it ended in another electronic state, and was 55% higher. A barrier that rests on an extended curve is rough. Searching 47 defects again, with three times the random moves, found a state that was over 0.1 eV lower at 5 of their 154 stable charges (3%), all in oxides.", "definitions": "Q is the mass-weighted distance along the straight line from the higher charge's minimum (x = 0) to the lower's (x = 1). A charge's relaxation energy is its energy at the other's structure above its own minimum. Its phonon energy is from the cell's curvature along Q about that minimum, and its Huang–Rhys factor counts the phonons in its relaxation. A barrier on the curves is the least classical energy at which the two states meet, with the carrier at its band's edge. Tunnelling or a crossing off the line can make a real activation energy far lower, and a repulsive centre's field adds to it. Marcus's is (released − λ)²/4λ, for the mean relaxation energy λ, where the two are within twofold. A capture is inverted if it releases more than the final charge's relaxation energy. Light's energies are vertical ones, between the level and that band's edge. They're given where they lie in the gap and both charges keep the carrier on the defect, and don't show that it glows. A width is at half height, for a Gaussian. It takes one vibration along the line for all those in the cell, and so is narrower than they would give wherever soft and stiff ones both take part. A cross-section is for direct capture by many phonons alone, into one final structure, and is the coefficient over √(3kT/m), with the density-of-states mass. It leaves out capture through excited or hydrogen-like states, other vibrations, Auger capture and light, so a real one can be far larger. The carrier is taken to be in its band, though many oxides trap holes by themselves. A host's atom between the sites, with an empty site beside it, has sometimes just swung aside by about 1 Å, with its bonds whole. A small v is a vacancy.", "notes_with_values_in_HSE06_unless_they_name_another_method": ["In this host HSE06 traps a hole with no defect, about 0.11 eV from its band's edge. So a defect binds one only by as much as its level is deeper than that.", "Some of these results are doubtful; see the notes after them."], "band_gap_eV": {"HSE06": 5.72, "DD-r²SCAN": 6.58, "HISS": 6.58, "r²SCAN": 4.59}, "level_above_valence_band_eV": {"HSE06": 2.7, "DD-r²SCAN": 3.09, "HISS": 3.22, "r²SCAN": 2.07}, "distance_between_the_minima_u½Å": {"HSE06": 2.13, "DD-r²SCAN": 2.14, "HISS": 2.15, "r²SCAN": 2.06}, "longest_move_of_an_atom_Å": {"HSE06": 0.14, "DD-r²SCAN": 0.14, "HISS": 0.14, "r²SCAN": 0.13}, "part_of_each_relaxation_energy_from_ions_beyond_the_cell_eV": 0.28, "states": [{"charge": 2, "net_spin_μB": 0, "structure_in_HSE06": "One Ni lies between the sites, with 4 O at 1.84 to 1.85 Å and 2 Hf at 2.52 Å.", "relaxation_energy_eV": {"HSE06": 1.35, "DD-r²SCAN": 1.39, "HISS": 1.47, "r²SCAN": 1.18}, "phonon_energy_meV": {"HSE06": 47, "DD-r²SCAN": 48, "HISS": 49, "r²SCAN": 45}, "Huang_Rhys_factor": {"HSE06": 26.0, "DD-r²SCAN": 26.0, "HISS": 27.0, "r²SCAN": 23.0}}, {"charge": 1, "net_spin_μB": 1, "structure_in_HSE06": "One Ni lies between the sites, with 4 O at 1.98 to 1.99 Å and 2 Hf at 2.47 Å.", "relaxation_energy_eV": {"HSE06": 1.36, "DD-r²SCAN": 1.4, "HISS": 1.48, "r²SCAN": 1.19}, "phonon_energy_meV": {"HSE06": 43, "DD-r²SCAN": 43, "HISS": 44, "r²SCAN": 41}, "Huang_Rhys_factor": {"HSE06": 29.0, "DD-r²SCAN": 29.0, "HISS": 30.0, "r²SCAN": 26.0}}], "electron_capture": {"reaction": "Ni_i(+2) + e⁻ → Ni_i(+1)", "centre": "attractive", "energy_released_eV": {"HSE06": 3.02, "DD-r²SCAN": 3.49, "HISS": 3.35, "r²SCAN": 2.51}, "barrier_rests_on_an_extended_curve_in": "r²SCAN", "Marcus's_barrier_eV": {"HSE06": 0.51, "DD-r²SCAN": 0.79, "HISS": 0.6, "r²SCAN": 0.37}, "emitted_light_eV": {"HSE06": 1.66, "DD-r²SCAN": 2.09, "HISS": 1.87, "r²SCAN": 1.32}, "its_width_at_0_K_eV": {"HSE06": 0.64, "DD-r²SCAN": 0.65, "HISS": 0.67, "r²SCAN": 0.59}, "absorbed_light_that_frees_the_carrier_eV": {"HSE06": 4.36, "DD-r²SCAN": 4.88, "HISS": 4.82, "r²SCAN": 3.69}, "doubts_on_the_cross_section": "The coupling along the line is very weak, as it is where symmetry forbids it, so other vibrations, or a band just past the edge, may carry the capture. With the coupling at Ni_i(+2) instead, HSE06 gives 9.6e-24 cm². An attractive centre often captures much faster through its hydrogen-like states.", "direct_multiphonon_cross_section_at_300_K_cm²": {"HSE06": 1.3e-22, "DD-r²SCAN": "under 1e-24", "HISS": 2.3e-23, "r²SCAN": 1.9e-21}, "in_HSE06": {"coupling_eV_per_u½Å": 0.0002, "coupling_taken_at": "Ni_i(+1)", "Sommerfeld_factor_at_300_K": 21.0, "coefficient_at_300_K_cm³_per_s": 1.2e-15, "cross_section_cm²": {"150 K": 5.4e-23, "450 K": 5.3e-22}, "its_activation_energy_near_300_K_eV": 0.07}}, "hole_capture": {"reaction": "Ni_i(+1) + h⁺ → Ni_i(+2)", "centre": "repulsive", "energy_released_eV": {"HSE06": 2.7, "DD-r²SCAN": 3.09, "HISS": 3.22, "r²SCAN": 2.07}, "Marcus's_barrier_eV": {"HSE06": 0.34, "DD-r²SCAN": 0.51, "HISS": 0.52, "r²SCAN": 0.17}, "emitted_light_eV": {"HSE06": 1.36, "DD-r²SCAN": 1.7, "HISS": 1.75, "r²SCAN": 0.9}, "its_width_at_0_K_eV": {"HSE06": 0.61, "DD-r²SCAN": 0.62, "HISS": 0.64, "r²SCAN": 0.56}, "absorbed_light_that_frees_the_carrier_eV": {"HSE06": 4.06, "DD-r²SCAN": 4.49, "HISS": 4.7, "r²SCAN": 3.27}, "direct_multiphonon_cross_section_at_300_K_cm²": {"HSE06": 9.3e-22, "DD-r²SCAN": 1.7e-23, "HISS": 1.5e-23, "r²SCAN": 5.2e-20}, "its_range_among_the_hybrids_in_decades": 1.8, "in_HSE06": {"coupling_eV_per_u½Å": 0.013, "coupling_taken_at": "Ni_i(+2)", "Sommerfeld_factor_at_300_K": 0.0014, "coefficient_at_300_K_cm³_per_s": 6.1e-15, "cross_section_cm²": {"150 K": 2.8e-23, "450 K": 1.1e-20}, "its_activation_energy_near_300_K_eV": 0.15}}, "agreement_between_methods": {"the_level_lies": {"in the gap's lower half": "HSE06, DD-r²SCAN, HISS and r²SCAN"}, "the_lower_barrier_on_the_curves_is": {"the hole's": "HSE06, DD-r²SCAN, HISS and r²SCAN"}, "the_electron's_capture_is": {"inverted": "HSE06, DD-r²SCAN, HISS and r²SCAN"}, "the_hole's_capture_is": {"inverted": "HSE06, DD-r²SCAN, HISS and r²SCAN"}, "range_of_λ_among_the_hybrids_as_percent_of_its_mean": 9}, "atoms_in_HSE06": {"orbital_that_takes_the_carrier": "By Löwdin's projections at x = 0.5 and one k-point, which can make like atoms differ, it has 63% on Ni1 (mostly d), 8% on O3 (mostly p), 8% on O4 (mostly p), 8% on O1 (mostly p) and 8% on O2 (mostly p), and 0% on the half of the atoms that is furthest from the defect.", "bonds_and_near_distances_that_change_most_Å_from_+2_to_+1": ["O4–Ni1 1.850 → 1.987", "O3–Ni1 1.850 → 1.986", "O2–Ni1 1.843 → 1.979", "O1–Ni1 1.842 → 1.978", "Hf3–O3 2.251 → 2.168", "Hf4–O4 2.251 → 2.168"], "columns": "atom | place at x = 0, in Å from the defect's middle | move to x = 1, in Å | moments at x = 0 and 1, in μB | Bader charges likewise", "nearest_atoms": ["Ni1 | 0.00 0.00 0.00 | 0.00 0.00 0.00 | 0.00 0.89 | 1.00 0.67", "O1 | -0.46 1.61 0.78 | -0.05 0.11 0.06 | 0.00 0.03 | -1.29 -1.35", "O2 | 0.46 -1.61 -0.78 | 0.05 -0.11 -0.06 | 0.00 0.03 | -1.29 -1.35", "O3 | 0.02 -0.80 1.67 | -0.01 -0.07 0.12 | 0.00 0.04 | -1.30 -1.35", "O4 | -0.02 0.80 -1.67 | 0.01 0.07 -0.12 | 0.00 0.04 | -1.30 -1.35", "Hf1 | 1.90 -0.21 -1.65 | -0.06 0.00 0.01 | 0.00 -0.01 | 2.72 2.70", "Hf2 | -1.90 0.21 1.65 | 0.06 0.00 -0.01 | 0.00 -0.01 | 2.72 2.70", "O5 | 2.37 1.26 -0.15 | -0.01 0.01 0.00 | 0.00 0.00 | -1.41 -1.41", "O6 | -2.37 -1.26 0.15 | 0.01 -0.01 0.00 | 0.00 0.00 | -1.41 -1.41", "Hf3 | 0.80 -0.17 3.69 | -0.01 -0.03 0.01 | 0.00 0.00 | 2.79 2.78", "Hf4 | -0.80 0.17 -3.69 | 0.01 0.03 -0.01 | 0.00 0.00 | 2.79 2.78"]}, "curves_in_HSE06": {"columns": "x | Q in u½Å | the cell's energy in eV above its own minimum, of Ni_i(+2) | of Ni_i(+1). Brackets mark a point that the curve leaves out, as one charge's electrons are changing their state there or before it, and a dash one that wasn't obtained.", "points": ["-1.33 | -2.84 | 2.625 | –", "-1.01 | -2.14 | 1.420 | (4.203)", "-0.68 | -1.45 | 0.618 | 3.219", "-0.35 | -0.74 | 0.155 | 2.021", "0.00 | 0.00 | 0.000 | 1.076", "0.25 | 0.53 | 0.073 | 0.592", "0.50 | 1.07 | 0.283 | 0.257", "0.75 | 1.60 | 0.617 | 0.063", "1.00 | 2.13 | 1.063 | 0.000", "1.37 | 2.92 | 1.908 | 0.131", "1.80 | 3.83 | 3.115 | 0.586", "2.25 | 4.80 | 4.608 | 1.385", "2.74 | 5.84 | 6.390 | 2.584"]}, "host_crystal": {"primitive_cell_Å": ["5.1136 0.0000 -0.0068", "0.0000 5.1816 0.0000", "-0.8647 0.0000 5.2237"], "supercell_matrix": [[-1, 2, -1], [1, 2, 1], [2, -1, -1]], "nearest_image_Å": 12.4, "means_over_directions_in_r²SCAN": {"optical_permittivity": 4.55, "static_permittivity": 17.6, "mean_longitudinal_optical_phonon_meV": 83}, "masses_of_one_band_and_valley_in_HSE06": {"electron": {"density_of_states": 1.6, "harmonic_mean": 1.3}, "hole": {"density_of_states": 3.1, "harmonic_mean": 2.7}}}, "notes_on_the_results": {"notes_with_values_in_HSE06_unless_they_name_another_method": ["At the other charge's structure Ni_i(+2) has a lower electronic state than the one whose values are given: by 0.11 eV in HSE06 (net spin 0 μB), 0.31 eV in DD-r²SCAN (net spin 2 μB) and 0.15 eV in HISS (net spin 0 μB)."]}, "run_times": ["HSE06 relaxation and search for lower electronic states in our DFT code, 3 runs (145 atoms): 31 to 99 s each on one H100.", "HSE06 in our DFT code: both charges' relaxations, the points of both curves, and the searches for lower electronic states (145 atoms): 297 s on one H100.", "HSE06 relaxation of the perfect supercell, and band edges in the primitive cell, in our DFT code (144 atoms): 19 s on one H200.", "HSE06 electron–phonon couplings with the band edges in our DFT code (145 atoms): 177 s on one H100.", "DD-r²SCAN in our DFT code: both charges' relaxations, the points of both curves, and the searches for lower electronic states (145 atoms): 367 s on one H100.", "DD-r²SCAN relaxation of the perfect supercell, and band edges in the primitive cell, in our DFT code (144 atoms): 17 s on one H200.", "HISS in our DFT code: both charges' relaxations, the points of both curves, and the searches for lower electronic states (145 atoms): 379 s on one H100.", "HISS relaxation of the perfect supercell, and band edges in the primitive cell, in our DFT code (144 atoms): 49 s on one H200.", "r²SCAN in our DFT code: both charges' relaxations, the points of both curves, and the searches for lower electronic states (145 atoms): 1,612 s on 32 vCPUs (AMD EPYC 9755).", "r²SCAN relaxation of the perfect supercell, and band edges in the primitive cell, in our DFT code (144 atoms): 20 s on 32 vCPUs (AMD EPYC)."]}